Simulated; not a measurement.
{"material": "amorphous Sb₂₉Ge₂₁S₅₀", "nominal_atomic_percent": {"Ge": 21.0, "S": 50.0, "Sb": 29.0}, "how_its_cells_were_made": "A learned potential (a NEP) cooled 6 melts of about 100 atoms (starting temperature 1200 K) at 0.7 K/ps, under 0.3 GPa, and another, PET-MAD, annealed them. VASP, in r²SCAN+rVV10 without spin, then relaxed each glass's atoms and volume at 0 K. The melts were cooled under a load, which was chosen to bring six trial glasses near their measured densities. So fast a quench leaves more disorder than a real glass has, and the composition may really crystallise or unmix.", "cell": "Number 1 of 6. One cell's values scatter about the glass's.", "atoms_in_the_cell": {"Ge": 21, "S": 49, "Sb": 28}, "structure": {"method": "A learned potential's quench, last relaxed in r²SCAN+rVV10 by our DFT code.", "cubic_cell_side_angstrom": 13.703, "positions_angstrom": {"Ge": [[8.21, 1.89, 6.18], [5.76, 8.17, 12.01], [8.7, 4.94, 12.8], [3.04, 5.23, 8.72], [10.0, 11.01, 8.34], [4.62, 10.47, 7.67], [3.53, 2.82, 8.33], [6.21, 6.45, 10.31], [8.61, 2.96, 2.81], [9.68, 10.26, 10.67], [2.61, 12.77, 6.32], [13.53, 5.45, 2.23], [2.43, 5.78, 4.78], [7.26, 6.24, 3.83], [3.12, 13.08, 12.7], [12.55, 2.15, 2.76], [10.44, 4.34, 5.27], [13.12, 6.76, 6.8], [7.56, 11.34, 11.31], [0.62, 12.73, 1.37], [0.86, 7.53, 9.91]], "S": [[12.39, 0.09, 1.53], [3.56, 3.72, 0.07], [10.53, 10.79, 2.85], [3.57, 3.85, 4.69], [13.29, 13.49, 10.42], [3.51, 13.55, 8.19], [10.05, 2.04, 4.61], [3.27, 10.76, 5.79], [0.95, 3.17, 2.17], [1.02, 5.32, 9.85], [3.3, 0.53, 4.81], [8.88, 2.63, 12.12], [9.4, 8.06, 10.28], [0.87, 11.78, 3.36], [5.25, 9.38, 2.52], [10.51, 13.08, 7.81], [5.8, 10.05, 10.8], [5.74, 2.79, 8.07], [5.29, 0.49, 12.94], [11.89, 2.36, 7.66], [6.86, 11.9, 4.08], [0.77, 5.08, 6.15], [0.33, 5.63, 13.57], [2.73, 8.58, 10.6], [4.28, 11.23, 0.07], [8.62, 4.28, 6.87], [7.38, 7.86, 13.56], [4.24, 5.36, 10.69], [6.86, 4.31, 0.44], [2.32, 0.42, 1.04], [0.4, 12.9, 6.78], [11.18, 3.22, 1.09], [12.0, 7.32, 4.97], [3.92, 7.34, 5.37], [8.02, 10.43, 7.45], [0.8, 8.31, 7.74], [9.27, 5.2, 3.27], [13.19, 8.42, 1.68], [3.11, 2.01, 10.5], [12.26, 2.97, 11.09], [7.83, 5.01, 10.56], [13.08, 8.34, 11.32], [0.71, 11.2, 13.42], [11.66, 6.05, 8.29], [1.95, 6.44, 2.75], [6.7, 2.67, 4.47], [11.28, 9.58, 7.26], [8.33, 8.25, 4.13], [6.26, 7.0, 8.13]], "Sb": [[5.94, 6.46, 1.31], [6.33, 9.49, 4.72], [8.08, 11.14, 0.25], [1.25, 3.1, 13.44], [9.77, 0.19, 10.03], [10.84, 10.78, 13.07], [13.66, 1.95, 9.28], [12.3, 11.38, 4.49], [5.77, 0.85, 1.61], [8.52, 0.1, 1.14], [6.89, 13.59, 10.04], [2.4, 9.74, 0.91], [6.16, 4.55, 6.11], [9.22, 12.68, 3.75], [11.92, 6.39, 12.31], [4.96, 2.98, 11.83], [10.25, 2.98, 9.52], [10.87, 8.19, 0.75], [13.7, 8.9, 4.05], [9.78, 7.68, 7.82], [3.08, 11.6, 9.65], [3.22, 7.49, 12.84], [10.75, 1.44, 13.18], [0.22, 11.64, 8.91], [6.57, 12.46, 7.42], [4.65, 11.94, 2.49], [3.88, 7.78, 7.81], [2.1, 2.33, 5.96]]}}, "density": {"method": "The volume that VASP's r²SCAN+rVV10 gave after the learned potential's quench.", "known_error": "It was about 4% under the measured density in 32 chalcogenide glasses and films.", "g_per_cm3": 4.2}, "thermal_conductivity": {"method": "Calculated by the harmonic theory of Allen and Feldman, in r²SCAN+rVV10 without spin, by our plane-wave PAW DFT code. That relaxed the cell's atoms again at its volume, to 0.003 eV/Å, and found its force constants by perturbation theory, at 300 eV and Γ. They were interpolated to 4×4×4 wavevectors, with the long-ranged forces of the Born charges. A mode's diffusivity sums its couplings to the others by the heat flux, and we gave that sum's delta function a Gaussian's standard deviation of 0.5 meV, which is four spacings of the lower half of the modes. The modes have Bose–Einstein statistics, and the structure is frozen at every temperature. Anharmonicity, the long free paths of sound waves, any electrons' heat and a film's interfaces are left out.", "known_error": "It usually reads low, and it failed its check on changes. For about 35 chalcogenide glasses and films at room temperature, it gave a median of about 0.75 of the measured value, and 0.6 to 1.15 for eight in ten. Most bulk selenides read about 0.7, as did Ge₂Sb₂Te₅, the best-measured film, while one laboratory's films and two Te-rich glasses mostly read high. It followed the changes among bulk Ge–Ga–Se glasses, but among like tellurides it did worse than assuming none. Other temperatures are unchecked, and many such glasses soften or crystallise below 600 K.", "at_300_k_w_per_m_k": 0.185, "along_x_y_and_z_at_300_k_w_per_m_k": [0.177, 0.204, 0.175], "by_temperature_w_per_m_k": {"100 K": 0.154, "150 K": 0.17, "200 K": 0.178, "250 K": 0.183, "300 K": 0.185, "400 K": 0.188, "500 K": 0.19, "600 K": 0.19}}, "dielectric_response": {"method": "Perturbation theory in r²SCAN+rVV10 by our DFT code, on one shifted k-point, with the ions' part from the harmonic modes at Γ. One soft mode can dominate that part in a cell.", "known_error": "These weren't checked against measurements, and defect levels in a quenched cell's gap can inflate them. In 99 chalcogenide cells the electronic constant was a median 6% above that of a method in VASP, and the static one 9%. In this cell, the program warned that the k-points may be too few for this response.", "electronic_dielectric_constant": 10.2, "static_dielectric_constant": 22.7, "mean_born_charges_e": {"Ge": 2.28, "S": -2.17, "Sb": 2.08}}, "run_times": ["r²SCAN+rVV10 relaxation, perturbation theory with a field and Allen–Feldman sums in our DFT code (98 atoms): 560 s on 16 vCPUs (AMD EPYC)."]}